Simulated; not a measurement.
{"formula": "NaZnZr2F11", "space_group": "C2/m", "property": "spin–orbit splittings at the band edges", "method": {"name": "r²SCAN with spin–orbit coupling", "program": "dft", "known_error": "In our tests on 11 semiconductors with no atom heavier than tellurium, r²SCAN's split-off energies were typically 5% under the measured ones (in Carrier and Wei, arXiv:cond-mat/0403409), while its gaps are usually too narrow, and its spin splittings have had only one test against measurement (Sakano et al., arXiv:1205.3005)."}, "notes": ["The bands, and so the gap, were made self-consistent with spin–orbit coupling, with no atom moved.", "The crystal has an inversion, which with time reversal keeps every level twofold, so no band's spins are split.", "Coordinates of k are in the reciprocal axes of the conventional cell.", "The remaining notes are on the crystal's structure and ground state.", "The gap of a halide in r²SCAN is typically 25 to 35% too narrow, by our tests."], "values": {"r²SCAN_gap_without_the_coupling_eV": 6.41, "r²SCAN_gap_with_the_coupling_eV": 6.41, "valence_top_at": "near k = (0.92, 0, −0.5)", "conduction_bottom_at": "zone-boundary point k = (1, 0, 0)", "valence_spin_splitting_meV": 0, "valence_spin_splitting_coefficient_α_eV_Å": 0, "conduction_spin_splitting_meV": 0, "conduction_spin_splitting_coefficient_α_eV_Å": 0}, "structure": {"cell": {"a": 9.111, "b": 6.712, "c": 7.77, "beta": 116.36}, "sites": [["Na", "2a", 0, 0, 0], ["Zn", "2c", 0, 0, 0.5], ["Zr", "4i", 0.4935, 0, 0.764], ["F", "2d", 0, 0.5, 0.5], ["F", "4g", 0, 0.3277, 0], ["F", "4i", 0.2456, 0, 0.6506], ["F", "4i", 0.2673, 0, 0.1068], ["F", "8j", 0.0171, 0.2043, 0.3133]], "relaxed_in": "r²SCAN", "starting_structure": "a measured one from the Crystallography Open Database"}, "ground_state": {"method": "r²SCAN", "program": "dft", "energy_above_hull_meV_per_atom": 4, "magnetic_order": "none"}, "notes_on_the_results": {"notes": ["Without the coupling, neither edge is a threefold level that lies clear of the other bands, so no split-off energy is given."]}, "run_times": {"this_property": ["r²SCAN+SOC single point with band energies (15 atoms, 48 k-points, with a search for the band edges over many further k-points): 10 s on 16 vCPUs (AMD EPYC)."]}}